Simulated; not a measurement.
{"formula": "SrNpTiO6", "space_group": "P-31c", "property": "relaxed structure and formation energy", "method": {"name": "r²SCAN", "program": "dft", "known_error": "On compounds of Pa to Cm in our tests, with or without rVV10, it missed over 50 measured formation enthalpies by 0.07 to 0.08 eV per atom and 147 volumes by 2.2% on average."}, "notes": ["A learned potential took the relaxation's first steps, and DFT finished it. No distortion of lower symmetry was looked for, except any that an order of spins or orbitals brings, so the crystal may be unstable against one.", "The values with spin–orbit coupling rest on a further run, with no atom moved and the spins started along c. All the others leave it out. With Pa to Cm we haven't tested the coupling's effect on the formation energy against measurement, and it can differ much between functionals and between programs.", "The hull is built from a list of measured and predicted phases of these elements, in the same method. Most of those were relaxed by a learned potential and then loosely by DFT, which in a few left the potential's cell as it was.", "In our tests the cohesive energies of 22 transition metals missed by 0.4 eV per atom on average, and a compound carries its elements' errors in proportion.", "In our tests the cohesive energies of Th to Cm missed by up to 1 eV per atom.", "Our list of phases has no other structure of this formula, so none was compared.", "A partly filled 5f shell has several states in r²SCAN, and a calculation can end in one that is up to 0.1 eV per atom above the lowest, with another gap and another ranking of the magnetic orders.", "The moments on neptunium are the spins alone, without the orbital moment, which opposes the spin and is usually as large or larger. The real moments on neptunium, and their order, may be quite different, or they may vanish.", "Neptunium has no stable isotope, so this crystal is radioactive.", "With spin–orbit coupling a gap in r²SCAN is usually too narrow, so it needn't be nearer the real one than the gap without.", "r²SCAN can choose the wrong magnetic order, or give one to a crystal that really has none."], "caution": "Some of these results are doubtful; see the notes after them.", "structure": {"cell": {"a": 5.408, "c": 10.494}, "sites": [["Sr", "2b", 0, 0, 0], ["Np", "2c", "1/3", "2/3", 0.25], ["Ti", "2d", "2/3", "1/3", 0.25], ["O", "12i", 0.0122, 0.3799, 0.6477]], "relaxed_in": "r²SCAN", "before_relaxation": {"source": "a calculated one from the Alexandria database", "space_group": "P-31c", "cell": {"a": 5.443, "c": 10.647}, "sites": [["Sr", "2b", 0, 0, 0], ["Np", "2c", "1/3", "2/3", 0.25], ["Ti", "2d", "2/3", "1/3", 0.25], ["O", "12i", 0.0114, 0.3792, 0.6482]]}}, "values": {"formation_energy_eV_per_atom": -3.255, "energy_above_hull_meV_per_atom": 37, "cohesive_energy_eV_per_atom": 6.35, "band_gap_eV": 1.93, "gap_is_direct": true, "least_direct_gap_eV": 1.93, "density_g_per_cm3": 5.86, "volume_Å3_per_atom": 14.76, "magnetic_order": "ferromagnetic", "kind_of_order_is_decided_in_this_method": false, "net_moment_μB_per_formula_unit": 1.0, "formation_energy_with_spin_orbit_eV_per_atom": -3.289, "band_gap_with_spin_orbit_eV": 1.7, "dimensions_of_bonding": 3, "is_polar": false, "nearest_neighbours_Å": {"Ti–O": 1.97, "Np–O": 2.06, "Sr–O": 2.55}, "neighbours": {"Sr": "6 O at 2.55 Å [SrO₆ octahedron, angles 87 to 93°]", "Np": "6 O at 2.06 Å [NpO₆ octahedron, angles 76 to 95°]", "Ti": "6 O at 1.97 Å [TiO₆ octahedron, angles 80 to 94°]", "O": "1 Ti at 1.97 Å, 1 Np at 2.06 Å and 1 Sr at 2.55 Å"}, "shortest_distances_of_other_pairs_Å": {"Np–Ti": 3.12}, "lowest_mixture_of_other_formulas": [{"formula": "SrNpO4", "space_group": "Pbcm", "share_of_atoms": 0.667, "formation_energy_eV_per_atom": -3.276, "structure_is_by_analogy": true}, {"formula": "TiO2", "space_group": "I4_1/amd", "share_of_atoms": 0.333, "formation_energy_eV_per_atom": -3.326, "structure_is_from": "the Materials Project"}], "energy_above_that_mixture_meV_per_atom": 37}, "notes_on_the_results": {"notes": ["The lowest orders that were compared lie within 1 meV per magnetic atom of each other, so in this method the crystal would order only below about 10 K, if at all, unless other pairs of spins couple more strongly.", "Through its 6 O, Sr shares corners with 6 Np and 6 Ti. Through its 6 O, Np shares edges with 3 Ti, and corners with 6 Sr. Through its 6 O, Ti shares edges with 3 Np, and corners with 6 Sr.", "The formation energy is relative to fcc Sr (ferromagnetic in r²SCAN, unlike the real metal; the moments lower that metal by about 8 meV per Sr atom), α-Np, ω-Ti (lower in r²SCAN than its usual form) and O₂ molecules.", "The TiO₂ in the mixture lies 14 meV per atom below its usual form, which is in space group P4_2/mnm (COD 9001681).", "The magnetic order is undecided, since the lowest states are too close to rank with confidence.", "The band gap is direct, at M. Both edges of the gap belong to the majority spin. The valence bands are as high at Γ, to within 0.01 eV. r²SCAN puts the filled 5f levels of neptunium too high and the empty ones too low, so the real gap may be much wider than r²SCAN's, as it was by 1.5 to 2 eV in our tests of three dioxides."]}, "run_times": {"relaxation_and_ground_state": ["The learned potential PET-OMat, first guess at the structure, which DFT may not use (18 atoms): 15 s on 4 vCPUs (Intel Xeon).", "r²SCAN single point, 6 runs (18 atoms): from 14 s (48 k-points, light settings) to 49 s (48 k-points, spin-polarised, light settings) on 4 vCPUs (Intel Xeon), summing to 3.4 min.", "r²SCAN single point, 12 runs (spin-polarised): from 17 s (36 atoms, 24 k-points, light settings) to 2.2 min (36 atoms, 48 k-points, light settings) on 16 vCPUs (Intel Xeon), summing to 8.5 min.", "r²SCAN relaxation (18 atoms, 48 k-points, spin-polarised, 5 steps): 26 s on 16 vCPUs (Intel Xeon).", "r²SCAN single point with band energies, 2 runs (18 atoms, 196 k-points, spin-polarised): 46 s (bands at 10 k-points) and 47 s (bands at 37 k-points) on 16 vCPUs (Intel Xeon).", "r²SCAN single point with band energies (18 atoms, 32 k-points, bands at 14 k-points, spin-polarised): 45 s on 4 vCPUs (Intel Xeon).", "r²SCAN+SOC single point with band energies, 2 runs (18 atoms, 32 k-points): 83 s (bands at 14 k-points) and 4.6 min (with a search for the band edges over many further k-points) on 16 vCPUs (Intel Xeon).", "Together these used 4.7 vCPU-hours."]}}